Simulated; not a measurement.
{"material": "amorphous La₀.₉Hf₀.₁O₁.₅₅ on InAlAs₂", "family": "amorphous insulators on silicon, germanium and other cubic channels", "design": {"channel": "InAlAs2", "host": "La", "guest": "Hf", "share": 0.1, "nitrogen": 0}, "what": "one periodic stack of amorphous La₀.₉Hf₀.₁O₁.₅₅ and InAlAs₂(001), with two interfaces", "formula": "Al24Hf5In24La44As40O88", "method": "A stack is periodic, with two abrupt interfaces on InAlAs₂(001), and has no native oxide, interlayer, hydrogen or fixed charge. Both of the channel's faces end in Al and In. The insulator has just enough extra anions to take the electrons of the faces' cut bonds. The channel is an unstrained, ordered cell of eight atoms, and not a random alloy. The insulator was melted and quenched between the faces by the learned potential PET-MAD, with every mass set to 25 u, under restraints that keep the channel whole, its back bonds free of anions, the anions apart and the film unpolarised. Then r²SCAN relaxed it for up to about eight steps at one k-point, with the channel's inner planes held, and lined up the two sides by the potentials at their atoms. The insulator's edges are medians over 6 cells of the glass alone, which PET-MAD quenched and r²SCAN relaxed. They are from PBE0 with 1/ε∞ of exact exchange, in one snapshot of PET-MAD's zero-point and 300 K vibrations. The channel's edges are HSE06's at r²SCAN's lattice, with the valence edge raised as spin–orbit coupling raises r²SCAN's. The code is our DFT code, but for the channel's lattice and spin–orbit shift and the glass's ε∞, which are VASP's.", "check_against_measurements": {"summary": "This method failed its check, against internal photoemission from one group on 12 channels and photoemission from seven groups on silicon. Between channels, a change in the insulator's conduction edge over the channel's valence edge was 0.68 eV off (root mean square), where 0.5 was allowed and predicting no change gives 0.70. A change of insulator was 0.69 eV off for electrons, against 0.64, and 0.87 for holes, against 0.92. Without silica, both were about twice as far off as predicting no change. Against internal photoemission, the conduction edges of insulators other than silica lay 0.5 eV too low on silicon, on average, and 0.5 eV too high on germanium. Barriers for holes were 0.7 eV too high on average, and Al₂O₃'s and HfO₂'s on silicon 0.9 to 2.3 eV too high. Nine of the alloy channels weren't compared, SiGe among them. The channel's gap, which the barrier for electrons subtracts, is unchecked, as are the density, the permittivity and the bonds.", "properties": {}}, "caveats": ["The potential feels no long-range field, and it sets where the ions near the interface end up, and so the interface's dipole. Melting eight pairs again in r²SCAN moved their mean barriers by up to 0.7 eV, and the standard errors leave that out.", "A stack has a gap if r²SCAN gives it over 0.3 eV at its one k-point. The others are averaged in, and the mean is unsound if they are the majority.", "By our own rule, a cell is partly crystallised if its cations' strongest Bragg peak is over half a perfect crystal's. Glassy ones have 0.15 to 0.4 of it, and some lie between.", "The hybrid's gaps of these glasses can miss those of real films by about 2 eV either way. Silica's is 9.9 eV against a measured 8.9 (Afanas'ev and Stesmans, 2000)."], "this_stack": {"electron_barrier_ev": 1.405, "hole_barrier_ev": 2.394, "r2scan_gap_at_one_k_point_ev": 1.948}, "mean_of_all_stacks": {"electron_barrier_ev": 1.807, "hole_barrier_ev": 1.991, "percent_with_a_gap": 100.0}, "partly_crystallised": false, "strongest_bragg_peak_of_the_cations": 0.468, "mean_atom_of_the_channel_faces": {"bonds_to_insulator_anions": 2.125, "bonds_to_insulator_cations": 0.0, "bonds_along_the_face": 0.0, "share_with_under_four_bonds": 0.125}, "largest_force_left_ev_angstrom": 0.136, "quench_ps": 13.8, "structure_from_learned_potential": {"lattice_angstrom": [[11.771, 0.0, 0.0], [0.0, 11.771, 0.0], [0.0, 0.0, 34.511]], "sites_fractional": [["Al", 0.0511, 0.9921, 0.4374], ["In", 0.2407, 0.2213, 0.4256], ["Al", 0.0079, 0.5396, 0.4301], ["In", 0.2414, 0.7391, 0.4147], ["Al", 0.5106, 0.0238, 0.4199], ["In", 0.7412, 0.223, 0.424], ["Al", 0.5433, 0.546, 0.4386], ["In", 0.7396, 0.774, 0.4256], ["As", 0.1092, 0.3775, 0.3911], ["As", 0.3865, 0.135, 0.3785], ["As", 0.1133, 0.8799, 0.3793], ["As", 0.4035, 0.6189, 0.3871], ["As", 0.6155, 0.3815, 0.3902], ["As", 0.9075, 0.1157, 0.3914], ["As", 0.6114, 0.8848, 0.3796], ["As", 0.884, 0.6437, 0.3852], ["Al", 0.0014, 0.2508, 0.3436], ["In", 0.2529, 0.002, 0.3391], ["Al", 0.9997, 0.7528, 0.3396], ["In", 0.2517, 0.496, 0.3438], ["Al", 0.5069, 0.2609, 0.3409], ["In", 0.7612, 0.0075, 0.3418], ["Al", 0.5005, 0.7492, 0.3403], ["In", 0.7521, 0.5031, 0.3438], ["As", 0.1142, 0.125, 0.2984], ["As", 0.3858, 0.375, 0.2984], ["As", 0.1142, 0.625, 0.2984], ["As", 0.3858, 0.875, 0.2984], ["As", 0.6142, 0.125, 0.2984], ["As", 0.8858, 0.375, 0.2984], ["As", 0.6142, 0.625, 0.2984], ["As", 0.8858, 0.875, 0.2984], ["Al", 0.0, 0.0, 0.2558], ["In", 0.25, 0.25, 0.2558], ["Al", 0.0, 0.5, 0.2558], ["In", 0.25, 0.75, 0.2558], ["Al", 0.5, 0.0, 0.2558], ["In", 0.75, 0.25, 0.2558], ["Al", 0.5, 0.5, 0.2558], ["In", 0.75, 0.75, 0.2558], ["As", 0.1142, 0.375, 0.2132], ["As", 0.3858, 0.125, 0.2132], ["As", 0.1142, 0.875, 0.2132], ["As", 0.3858, 0.625, 0.2132], ["As", 0.6142, 0.375, 0.2132], ["As", 0.8858, 0.125, 0.2132], ["As", 0.6142, 0.875, 0.2132], ["As", 0.8858, 0.625, 0.2132], ["Al", 0.0, 0.25, 0.1705], ["In", 0.25, 0.0, 0.1705], ["Al", 0.0, 0.75, 0.1705], ["In", 0.25, 0.5, 0.1705], ["Al", 0.5, 0.25, 0.1705], ["In", 0.75, 0.0, 0.1705], ["Al", 0.5, 0.75, 0.1705], ["In", 0.75, 0.5, 0.1705], ["As", 0.1142, 0.125, 0.1279], ["As", 0.3858, 0.375, 0.1279], ["As", 0.1142, 0.625, 0.1279], ["As", 0.3858, 0.875, 0.1279], ["As", 0.6142, 0.125, 0.1279], ["As", 0.8858, 0.375, 0.1279], ["As", 0.6142, 0.625, 0.1279], ["As", 0.8858, 0.875, 0.1279], ["Al", 0.9999, 0.001, 0.0859], ["In", 0.2601, 0.241, 0.0842], ["Al", 0.0027, 0.4973, 0.0863], ["In", 0.259, 0.7389, 0.085], ["Al", 0.501, 0.0057, 0.0835], ["In", 0.7435, 0.2566, 0.0842], ["Al", 0.5056, 0.4963, 0.0821], ["In", 0.7469, 0.7538, 0.0847], ["As", 0.1101, 0.3589, 0.0455], ["As", 0.4057, 0.1396, 0.0367], ["As", 0.1232, 0.876, 0.046], ["As", 0.3861, 0.6142, 0.0352], ["As", 0.6061, 0.3681, 0.0358], ["As", 0.8932, 0.1347, 0.0426], ["As", 0.6144, 0.8817, 0.0397], ["As", 0.8941, 0.631, 0.0451], ["Al", 0.9867, 0.2673, 0.9942], ["In", 0.2862, 0.9769, 0.0091], ["Al", 0.036, 0.7351, 0.0042], ["In", 0.2193, 0.4898, 0.9998], ["Al", 0.4998, 0.2127, 0.9641], ["In", 0.7387, 0.0403, 0.0024], ["Al", 0.4817, 0.7686, 0.9957], ["In", 0.7798, 0.4747, 0.0089], ["La", 0.3357, 0.0777, 0.7567], ["La", 0.8133, 0.6364, 0.503], ["O", 0.6259, 0.6971, 0.8059], ["La", 0.5299, 0.274, 0.4826], ["O", 0.2533, 0.1087, 0.552], ["O", 0.0072, 0.8866, 0.4693], ["Hf", 0.6258, 0.7644, 0.6662], ["La", 0.0866, 0.8065, 0.5924], ["O", 0.9355, 0.0325, 0.7909], ["O", 0.5733, 0.7159, 0.9605], ["O", 0.1199, 0.6257, 0.4465], ["O", 0.2534, 0.8477, 0.6275], ["O", 0.3786, 0.2666, 0.728], ["O", 0.3715, 0.5257, 0.7672], ["La", 0.2956, 0.4286, 0.8976], ["O", 0.4224, 0.5779, 0.8912], ["La", 0.5956, 0.9508, 0.507], ["La", 0.8005, 0.0737, 0.8484], ["O", 0.7884, 0.9585, 0.9492], ["O", 0.3876, 0.7383, 0.8235], ["O", 0.1933, 0.0247, 0.9597], ["La", 0.0023, 0.9835, 0.9412], ["La", 0.9474, 0.2951, 0.4908], ["O", 0.9307, 0.4058, 0.8835], ["O", 0.2559, 0.1641, 0.8826], ["O", 0.2074, 0.9162, 0.7627], ["O", 0.8628, 0.2948, 0.7414], ["O", 0.1344, 0.7554, 0.8276], ["O", 0.1142, 0.6204, 0.6217], ["O", 0.225, 0.7204, 0.7043], ["O", 0.1568, 0.4027, 0.9456], ["O", 0.9118, 0.3872, 0.9805], ["O", 0.6794, 0.8113, 0.7201], ["O", 0.1743, 0.1528, 0.7901], ["La", 0.534, 0.8902, 0.8314], ["O", 0.0101, 0.1817, 0.954], ["La", 0.6804, 0.2715, 0.7648], ["O", 0.5984, 0.6084, 0.6939], ["O", 0.6723, 0.8102, 0.889], ["O", 0.614, 0.4575, 0.7694], ["La", 0.1331, 0.4619, 0.5781], ["O", 0.6196, 0.9373, 0.6492], ["La", 0.8322, 0.9679, 0.6356], ["O", 0.7597, 0.1574, 0.6221], ["La", 0.3759, 0.2434, 0.5735], ["O", 0.8991, 0.6631, 0.8909], ["O", 0.6931, 0.5862, 0.5448], ["La", 0.546, 0.1065, 0.6807], ["La", 0.3029, 0.6484, 0.6517], ["O", 0.9096, 0.2796, 0.5556], ["O", 0.4495, 0.8959, 0.5461], ["O", 0.9295, 0.4908, 0.4692], ["O", 0.9202, 0.4554, 0.6752], ["O", 0.7517, 0.2701, 0.8317], ["La", 0.7201, 0.2076, 0.5582], ["O", 0.1266, 0.5378, 0.7814], ["O", 0.609, 0.1146, 0.4414], ["La", 0.821, 0.279, 0.672], ["La", 0.2354, 0.285, 0.6771], ["La", 0.5732, 0.9595, 0.9312], ["O", 0.76, 0.0129, 0.539], ["O", 0.8697, 0.0719, 0.6943], ["La", 0.0236, 0.1581, 0.7444], ["O", 0.1692, 0.5913, 0.8945], ["O", 0.7762, 0.7537, 0.6416], ["La", 0.4819, 0.4452, 0.7137], ["La", 0.2533, 0.4658, 0.4892], ["O", 0.4801, 0.3407, 0.9383], ["La", 0.0515, 0.5721, 0.8427], ["La", 0.9384, 0.6591, 0.6648], ["La", 0.5736, 0.5243, 0.9339], ["O", 0.9636, 0.9704, 0.5771], ["O", 0.25, 0.8027, 0.4697], ["Hf", 0.7948, 0.4239, 0.8509], ["O", 0.3871, 0.9959, 0.696], ["La", 0.0694, 0.15, 0.5671], ["O", 0.9671, 0.7935, 0.9644], ["La", 0.2472, 0.7041, 0.7721], ["La", 0.7823, 0.9579, 0.7466], ["La", 0.248, 0.3679, 0.788], ["La", 0.2829, 0.747, 0.8815], ["La", 0.989, 0.5348, 0.9392], ["O", 0.432, 0.1131, 0.9323], ["O", 0.6566, 0.6315, 0.451], ["O", 0.7459, 0.2705, 0.4841], ["O", 0.9533, 0.7665, 0.5315], ["La", 0.4635, 0.1878, 0.8628], ["O", 0.9007, 0.6526, 0.7288], ["O", 0.4393, 0.1412, 0.6244], ["O", 0.3226, 0.4526, 0.5541], ["O", 0.1657, 0.0773, 0.4491], ["La", 0.7089, 0.6287, 0.7492], ["O", 0.4065, 0.3624, 0.8373], ["Hf", 0.109, 0.75, 0.4976], ["O", 0.7379, 0.9153, 0.8138], ["O", 0.3407, 0.4575, 0.6656], ["La", 0.4289, 0.9266, 0.6105], ["O", 0.5568, 0.352, 0.5497], ["O", 0.8558, 0.5238, 0.8098], ["O", 0.7704, 0.8363, 0.4829], ["O", 0.3332, 0.2875, 0.4718], ["O", 0.1143, 0.6251, 0.9844], ["O", 0.1187, 0.3546, 0.5189], ["O", 0.616, 0.0566, 0.8728], ["O", 0.6395, 0.2972, 0.6968], ["La", 0.5178, 0.5344, 0.5486], ["O", 0.1561, 0.3904, 0.8488], ["La", 0.1867, 0.9159, 0.6896], ["La", 0.7819, 0.7315, 0.8441], ["O", 0.9779, 0.0742, 0.8775], ["La", 0.0679, 0.2523, 0.8937], ["O", 0.1488, 0.6116, 0.5283], ["O", 0.4766, 0.4922, 0.4801], ["O", 0.0053, 0.8549, 0.6542], ["O", 0.1698, 0.923, 0.8881], ["O", 0.9802, 0.0889, 0.5068], ["O", 0.6239, 0.1332, 0.969], ["La", 0.7774, 0.7521, 0.9473], ["Hf", 0.2881, 0.0253, 0.9129], ["Hf", 0.9055, 0.9395, 0.5199], ["O", 0.5313, 0.1331, 0.5277], ["O", 0.4103, 0.9193, 0.8882], ["O", 0.1574, 0.1123, 0.6983], ["O", 0.4449, 0.0629, 0.8126], ["O", 0.7635, 0.5544, 0.9532], ["O", 0.1201, 0.3375, 0.7302], ["O", 0.1822, 0.2879, 0.6071], ["O", 0.6624, 0.5067, 0.8703], ["La", 0.9731, 0.4681, 0.7427], ["O", 0.4498, 0.9579, 0.459], ["O", 0.4819, 0.741, 0.6337], ["La", 0.4945, 0.5516, 0.8232], ["La", 0.2956, 0.9771, 0.5023], ["La", 0.1077, 0.9691, 0.8226], ["O", 0.1641, 0.8662, 0.5355], ["O", 0.3959, 0.8733, 0.9745], ["O", 0.6416, 0.0869, 0.7448]]}, "structure_after_r2scan": {"lattice_angstrom": [[11.771, 0.0, 0.0], [0.0, 11.771, 0.0], [0.0, 0.0, 34.511]], "sites_fractional": [["Al", 0.0247, 0.008, 0.4507], ["In", 0.2325, 0.2151, 0.4279], ["Al", 0.9988, 0.5332, 0.4282], ["In", 0.2326, 0.7375, 0.4152], ["Al", 0.5004, 0.021, 0.4184], ["In", 0.7269, 0.2188, 0.423], ["Al", 0.5302, 0.5448, 0.4378], ["In", 0.7327, 0.7683, 0.4237], ["As", 0.1051, 0.373, 0.3911], ["As", 0.3765, 0.1348, 0.3783], ["As", 0.1029, 0.8849, 0.3837], ["As", 0.3967, 0.6215, 0.3863], ["As", 0.6072, 0.3808, 0.3896], ["As", 0.9001, 0.1177, 0.3921], ["As", 0.6072, 0.8844, 0.3788], ["As", 0.8804, 0.6437, 0.3838], ["Al", 0.9982, 0.2485, 0.3436], ["In", 0.245, 0.9938, 0.3402], ["Al", 0.0032, 0.7562, 0.3404], ["In", 0.2491, 0.4939, 0.344], ["Al", 0.5021, 0.2584, 0.3412], ["In", 0.7598, 0.0059, 0.3418], ["Al", 0.4982, 0.7482, 0.3398], ["In", 0.7492, 0.5005, 0.3438], ["As", 0.1142, 0.125, 0.2984], ["As", 0.3858, 0.375, 0.2984], ["As", 0.1142, 0.625, 0.2984], ["As", 0.3858, 0.875, 0.2984], ["As", 0.6142, 0.125, 0.2984], ["As", 0.8858, 0.375, 0.2984], ["As", 0.6142, 0.625, 0.2984], ["As", 0.8858, 0.875, 0.2984], ["Al", 0.0, 0.0, 0.2558], ["In", 0.25, 0.25, 0.2558], ["Al", 0.0, 0.5, 0.2558], ["In", 0.25, 0.75, 0.2558], ["Al", 0.5, 0.0, 0.2558], ["In", 0.75, 0.25, 0.2558], ["Al", 0.5, 0.5, 0.2558], ["In", 0.75, 0.75, 0.2558], ["As", 0.1142, 0.375, 0.2132], ["As", 0.3858, 0.125, 0.2132], ["As", 0.1142, 0.875, 0.2132], ["As", 0.3858, 0.625, 0.2132], ["As", 0.6142, 0.375, 0.2132], ["As", 0.8858, 0.125, 0.2132], ["As", 0.6142, 0.875, 0.2132], ["As", 0.8858, 0.625, 0.2132], ["Al", 0.0, 0.25, 0.1705], ["In", 0.25, 0.0, 0.1705], ["Al", 0.0, 0.75, 0.1705], ["In", 0.25, 0.5, 0.1705], ["Al", 0.5, 0.25, 0.1705], ["In", 0.75, 0.0, 0.1705], ["Al", 0.5, 0.75, 0.1705], ["In", 0.75, 0.5, 0.1705], ["As", 0.1142, 0.125, 0.1279], ["As", 0.3858, 0.375, 0.1279], ["As", 0.1142, 0.625, 0.1279], ["As", 0.3858, 0.875, 0.1279], ["As", 0.6142, 0.125, 0.1279], ["As", 0.8858, 0.375, 0.1279], ["As", 0.6142, 0.625, 0.1279], ["As", 0.8858, 0.875, 0.1279], ["Al", 0.9991, 0.0005, 0.085], ["In", 0.2588, 0.242, 0.0837], ["Al", 0.002, 0.4957, 0.0857], ["In", 0.2574, 0.7394, 0.0852], ["Al", 0.5002, 0.005, 0.0828], ["In", 0.746, 0.2537, 0.0836], ["Al", 0.5065, 0.4944, 0.0824], ["In", 0.7483, 0.7519, 0.0849], ["As", 0.1036, 0.3526, 0.0453], ["As", 0.4015, 0.1377, 0.036], ["As", 0.1178, 0.8706, 0.046], ["As", 0.3821, 0.61, 0.0369], ["As", 0.6035, 0.3623, 0.0372], ["As", 0.8897, 0.1289, 0.04], ["As", 0.6125, 0.876, 0.0411], ["As", 0.8894, 0.6254, 0.0447], ["Al", 0.9854, 0.2612, 0.9908], ["In", 0.2803, 0.9725, 0.0089], ["Al", 0.0282, 0.7305, 0.0038], ["In", 0.2133, 0.4882, 0.0011], ["Al", 0.4859, 0.1993, 0.962], ["In", 0.7296, 0.0318, 0.0005], ["Al", 0.4803, 0.7616, 0.9981], ["In", 0.7736, 0.4691, 0.0074], ["La", 0.3078, 0.0583, 0.7552], ["La", 0.794, 0.6226, 0.5009], ["O", 0.5992, 0.6804, 0.8023], ["La", 0.5181, 0.2741, 0.4823], ["O", 0.25, 0.0852, 0.5535], ["O", 0.9972, 0.8688, 0.468], ["Hf", 0.5882, 0.7561, 0.6597], ["La", 0.0595, 0.7885, 0.5892], ["O", 0.9069, 0.0155, 0.7868], ["O", 0.566, 0.7084, 0.9614], ["O", 0.1117, 0.6156, 0.4459], ["O", 0.224, 0.833, 0.6248], ["O", 0.3524, 0.2469, 0.7263], ["O", 0.3458, 0.5078, 0.7653], ["La", 0.2763, 0.4104, 0.8967], ["O", 0.4011, 0.5607, 0.8902], ["La", 0.5826, 0.9479, 0.5043], ["La", 0.7751, 0.0531, 0.8442], ["O", 0.7752, 0.9472, 0.9478], ["O", 0.3629, 0.7195, 0.8214], ["O", 0.1828, 0.003, 0.959], ["La", 0.9885, 0.9734, 0.9383], ["La", 0.9359, 0.2914, 0.4862], ["O", 0.9119, 0.3914, 0.8818], ["O", 0.2379, 0.1554, 0.8829], ["O", 0.1781, 0.8971, 0.7596], ["O", 0.8362, 0.2809, 0.7385], ["O", 0.113, 0.7374, 0.8257], ["O", 0.082, 0.6018, 0.6197], ["O", 0.2132, 0.7044, 0.7013], ["O", 0.1529, 0.4007, 0.9488], ["O", 0.9071, 0.3812, 0.9801], ["O", 0.6418, 0.8042, 0.7137], ["O", 0.1436, 0.1319, 0.7888], ["La", 0.51, 0.8701, 0.8298], ["O", 0.0051, 0.1756, 0.9501], ["La", 0.6539, 0.2613, 0.7628], ["O", 0.5558, 0.6007, 0.6883], ["O", 0.6553, 0.794, 0.887], ["O", 0.5873, 0.4466, 0.7647], ["La", 0.1059, 0.4444, 0.5756], ["O", 0.5784, 0.9278, 0.6429], ["La", 0.8041, 0.9554, 0.6307], ["O", 0.7382, 0.1463, 0.618], ["La", 0.3611, 0.2383, 0.5713], ["O", 0.8826, 0.6536, 0.8886], ["O", 0.6807, 0.574, 0.5456], ["La", 0.5132, 0.0943, 0.6793], ["La", 0.2767, 0.6289, 0.647], ["O", 0.9054, 0.2616, 0.5506], ["O", 0.4354, 0.8861, 0.5425], ["O", 0.9162, 0.4861, 0.4668], ["O", 0.8866, 0.4395, 0.6713], ["O", 0.7281, 0.2537, 0.8305], ["La", 0.7104, 0.1992, 0.5547], ["O", 0.1008, 0.5217, 0.7776], ["O", 0.5984, 0.1081, 0.4425], ["La", 0.7893, 0.2652, 0.6693], ["La", 0.2198, 0.2538, 0.6712], ["La", 0.5564, 0.9433, 0.9298], ["O", 0.7448, 0.0024, 0.5384], ["O", 0.8313, 0.0559, 0.6903], ["La", 0.996, 0.142, 0.7403], ["O", 0.146, 0.5733, 0.8926], ["O", 0.7384, 0.7424, 0.6361], ["La", 0.4524, 0.4283, 0.7099], ["La", 0.2428, 0.4662, 0.4888], ["O", 0.4671, 0.3314, 0.9388], ["La", 0.0289, 0.5534, 0.8396], ["La", 0.8985, 0.6401, 0.6586], ["La", 0.5577, 0.5166, 0.9314], ["O", 0.9461, 0.9614, 0.5728], ["O", 0.2482, 0.7745, 0.4733], ["Hf", 0.7749, 0.406, 0.8496], ["O", 0.3539, 0.9829, 0.6942], ["La", 0.0623, 0.1309, 0.5614], ["O", 0.9579, 0.7866, 0.9639], ["La", 0.2253, 0.6853, 0.769], ["La", 0.7466, 0.9465, 0.743], ["La", 0.2225, 0.3519, 0.7833], ["La", 0.2567, 0.7321, 0.8782], ["La", 0.9859, 0.5263, 0.938], ["O", 0.4158, 0.1002, 0.9308], ["O", 0.6454, 0.6289, 0.4498], ["O", 0.7346, 0.2697, 0.483], ["O", 0.9312, 0.7516, 0.5298], ["La", 0.4419, 0.1699, 0.8592], ["O", 0.8645, 0.6343, 0.7232], ["O", 0.3919, 0.1595, 0.6302], ["O", 0.3044, 0.4453, 0.5551], ["O", 0.1567, 0.0756, 0.4545], ["La", 0.6723, 0.6221, 0.7427], ["O", 0.3882, 0.3441, 0.8344], ["Hf", 0.0947, 0.7373, 0.4958], ["O", 0.7117, 0.8941, 0.8101], ["O", 0.3095, 0.4385, 0.6629], ["La", 0.3935, 0.9165, 0.605], ["O", 0.5416, 0.346, 0.5503], ["O", 0.8367, 0.502, 0.8082], ["O", 0.7568, 0.8317, 0.4819], ["O", 0.3236, 0.2846, 0.4738], ["O", 0.1089, 0.622, 0.9844], ["O", 0.1071, 0.3458, 0.5143], ["O", 0.5922, 0.0374, 0.8697], ["O", 0.6078, 0.2838, 0.6946], ["La", 0.5016, 0.5292, 0.5504], ["O", 0.1355, 0.3743, 0.8459], ["La", 0.157, 0.8949, 0.6869], ["La", 0.7569, 0.7082, 0.841], ["O", 0.9522, 0.0569, 0.874], ["La", 0.0455, 0.2326, 0.8855], ["O", 0.1242, 0.6014, 0.5292], ["O", 0.4642, 0.4921, 0.4797], ["O", 0.9711, 0.8356, 0.6501], ["O", 0.1483, 0.9155, 0.8859], ["O", 0.9538, 0.0676, 0.493], ["O", 0.6096, 0.1199, 0.9678], ["La", 0.7688, 0.7394, 0.9436], ["Hf", 0.2709, 0.0116, 0.9112], ["Hf", 0.8831, 0.9192, 0.5168], ["O", 0.5204, 0.1285, 0.5273], ["O", 0.3886, 0.8985, 0.8891], ["O", 0.1231, 0.0908, 0.6934], ["O", 0.4113, 0.0372, 0.8122], ["O", 0.7498, 0.5425, 0.9522], ["O", 0.0931, 0.3173, 0.7276], ["O", 0.153, 0.2662, 0.6026], ["O", 0.6465, 0.4976, 0.8681], ["La", 0.9473, 0.4534, 0.7383], ["O", 0.4368, 0.95, 0.456], ["O", 0.4492, 0.7275, 0.6249], ["La", 0.4715, 0.5328, 0.8205], ["La", 0.2856, 0.959, 0.5003], ["La", 0.0802, 0.9503, 0.8186], ["O", 0.1429, 0.8576, 0.5337], ["O", 0.3962, 0.8687, 0.9782], ["O", 0.6055, 0.0768, 0.7444]]}, "definitions": "The barrier for holes is the channel's valence edge less the insulator's, and that for electrons is the insulator's conduction edge less the channel's. By our own rule, the glass's valence edge passes over one filled level for every 20 anions, which in oxides usually puts it 0.2 to 0.7 eV under the highest, and with nitrogen can put it further. Its conduction edge passes over up to as many empty levels that are spread over fewer than ten atoms.", "run_times": ["r²SCAN and HSE06 on the channel's crystal in our DFT code (8 atoms): 322 s on 16 vCPUs (Intel Xeon).", "melt, quench and vibrations of the glass with PET-MAD, 6 runs (92 atoms): 702 to 2,034 s each on 4 vCPUs (AMD EPYC, Intel Xeon).", "r²SCAN relaxation of the glass in our DFT code, 6 runs (92 atoms): 170 to 773 s each on 16 vCPUs (AMD EPYC, Intel Xeon).", "levels of the glass in our DFT code, once with HSE06 and twice with dielectric-dependent PBE0, 6 runs (92 atoms): 469 to 843 s each on 16 vCPUs (AMD EPYC, Intel Xeon).", "melt and quench of the insulator on the channel with PET-MAD, 10 runs (225 atoms): 493 to 1,191 s each on 16 vCPUs (AMD EPYC, Intel Xeon).", "r²SCAN relaxation of the stack in our DFT code, 10 runs (225 atoms): 322 to 785 s each on 16 vCPUs (AMD EPYC, Intel Xeon)."]}